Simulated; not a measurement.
{"formula": "Hf2Pd2InBi", "space_group": "I-42d", "property": "elastic stiffness", "method": {"name": "r²SCAN, from the stresses under strains of about 1% with the atoms relaxed, at 0 K", "program": "dft", "known_error": "In our tests of r²SCAN on semiconductors and insulators without moments, the bulk modulus was typically 6% from the measured one (167 crystals), and the shear modulus 4%, mostly too high (57). The strained cells have tetrahedra with Blöchl's correction."}, "notes": ["The constants are the independent ones, in Voigt's notation, with x along a and y in the plane of a and b.", "The first three moduli are a polycrystal's, as Hill's means of Reuss's and Voigt's bounds, and they give the sound speeds and the Debye temperature. The hydrostatic bulk modulus is a single crystal's, in the limit of zero pressure. The minimum conductivity is Cahill's estimate of what vibrations alone would carry in the same solid fully disordered, at high temperature, and isn't the crystal's.", "An elastically stable crystal can still have unstable vibrations.", "The values leave out spin–orbit coupling.", "The remaining notes are on the crystal's structure and ground state.", "Without spin–orbit coupling, the gap in r²SCAN of a compound of Pb, Bi or Po can be far wider than the real one, as it is in PbTe and Bi₂Te₃."], "values": {"bulk_modulus_GPa": 123, "shear_modulus_GPa": 54.4, "young_modulus_GPa": 142, "poisson_ratio": 0.31, "elastically_stable": true, "elastic_constants_GPa": {"C11": 184, "C12": 93.9, "C13": 92.3, "C33": 180, "C44": 62.2, "C66": 61.4}, "density_g_per_cm3": 11.4, "hydrostatic_bulk_modulus_GPa": 123, "bulk_modulus_bounds_GPa": [123, 123], "shear_modulus_bounds_GPa": [53.7, 55.1], "universal_anisotropy_index": 0.13, "bulk_over_shear_modulus": 2.26, "young_moduli_along_x_y_z_GPa": [121, 121, 119], "linear_compressibilities_along_x_y_z_per_TPa": [2.66, 2.66, 2.83], "longitudinal_sound_speed_km_per_s": 4.14, "transverse_sound_speed_km_per_s": 2.19, "mean_sound_speed_km_per_s": 2.45, "debye_temperature_K": 261, "minimum_lattice_thermal_conductivity_W_per_m_K": 0.61}, "structure": {"cell": {"a": 6.383, "c": 12.807}, "sites": [["Hf", "8c", 0, 0, 0.2441], ["Pd", "8d", 0.2478, 0.25, 0.125], ["In", "4a", 0, 0, 0], ["Bi", "4b", 0, 0, 0.5]], "relaxed_in": "r²SCAN", "starting_structure": "a calculated one from the Open Quantum Materials Database"}, "ground_state": {"method": "r²SCAN", "program": "dft", "energy_above_hull_meV_per_atom": 0, "magnetic_order": "none"}, "run_times": {"this_property": ["r²SCAN relaxation in a fixed cell for the elastic constants, 4 runs (12 atoms, 11×11×11 k-mesh): from 89 s (4 steps) to 1.9 min (5 steps) on 16 vCPUs (AMD EPYC), summing to 6.8 min."]}}